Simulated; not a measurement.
{"formula": "C7H5NOS", "space_group": "P-1", "property": "refractive index and optical absorption", "method": {"name": "r²SCAN+rVV10 by independent particles, moved to HSE06's gap, without excitons, local fields, phonons or spin–orbit coupling", "program": "dft", "known_error": "In our tests on three crystals of molecules or rare-gas atoms the refractive index was 6 to 9% too high, partly because their relaxed cells are denser than the measured ones."}, "notes": ["Local fields, which are strong in a molecule or a molecular ion, would lower the index most along its bonds, and can halve the birefringence, though they hardly changed a carbonate's.", "The onsets rest on HSE06's gap, which is too narrow in such crystals, and leave out excitons, which lower a real edge and so take back much of that error, or reverse it. In our two tests, that gap lay 0.3 and 0.4 eV above the measured edge of absorption.", "Coordinates of k are in the reciprocal axes of the conventional cell.", "The remaining notes are on the crystal's structure and ground state.", "In a crystal of molecules, the gap in r²SCAN+rVV10 was typically 35 to 45% narrower than by G₀W₀ in our tests."], "structure": {"cell": {"a": 6.853, "b": 7.898, "c": 11.899, "alpha": 100.39, "beta": 93.13, "gamma": 96.92}, "sites": [["C", "2i", 0.0133, 0.0059, 0.1783], ["C", "2i", 0.0256, 0.7278, 0.0549], ["C", "2i", 0.0729, 0.1298, 0.9093], ["C", "2i", 0.1976, 0.0013, 0.2326], ["C", "2i", 0.2087, 0.7221, 0.1081], ["C", "2i", 0.2078, 0.3204, 0.6959], ["C", "2i", 0.2373, 0.5204, 0.4123], ["C", "2i", 0.2663, 0.1017, 0.9533], ["C", "2i", 0.2749, 0.231, 0.5976], ["C", "2i", 0.293, 0.8582, 0.1966], ["C", "2i", 0.3265, 0.4607, 0.7669], ["C", "2i", 0.423, 0.5645, 0.3644], ["C", "2i", 0.4637, 0.288, 0.5697], ["C", "2i", 0.4902, 0.4786, 0.2639], ["H", "2i", 0.0429, 0.3735, 0.0147], ["H", "2i", 0.0607, 0.2807, 0.7187], ["H", "2i", 0.0976, 0.6355, 0.5551], ["H", "2i", 0.1837, 0.1213, 0.5442], ["H", "2i", 0.2639, 0.1081, 0.2992], ["H", "2i", 0.2899, 0.6139, 0.0816], ["H", "2i", 0.2723, 0.522, 0.8459], ["H", "2i", 0.3979, 0.3691, 0.2105], ["H", "2i", 0.4373, 0.8522, 0.2367], ["H", "2i", 0.4321, 0.8912, 0.9197], ["O", "2i", 0.1119, 0.3909, 0.3772], ["O", "2i", 0.3773, 0.1989, 0.0312], ["N", "2i", 0.219, 0.6429, 0.506], ["N", "2i", 0.3114, 0.9489, 0.8946], ["S", "2i", 0.1369, 0.8324, 0.7948], ["S", "2i", 0.4107, 0.8038, 0.5435]], "relaxed_in": "r²SCAN+rVV10", "starting_structure": "a measured one from the Crystallography Open Database"}, "values": {"refractive_index_at_long_wavelengths": 1.91, "electronic_permittivity": 3.64, "refractive_index_at_589_nm": 1.98, "refractive_index_at_589_nm_by_polarisation": {"at 35° from c": 1.71, "perpendicular to the bc plane": 2.02, "at 46° from b": 2.2}, "birefringence_at_long_wavelengths": 0.417, "birefringence_at_589_nm": 0.488, "abbe_number": 15, "onset_of_direct_absorption_at_1_per_μm_eV": 3.68, "onset_above_band_gap_eV": 0.02, "onset_of_direct_absorption_at_10_per_μm_eV": 3.93, "direct_absorption_at_589_nm_per_μm": 0, "efficiency_of_an_ideal_solar_cell_0.5_μm_thick_by_direct_absorption_percent": 0.6}, "ground_state": {"method": "r²SCAN+rVV10", "program": "dft", "energy_above_hull_meV_per_atom": 216, "magnetic_order": "none"}, "notes_on_the_results": {"notes": ["Every transition is moved up by 0.75 eV, which makes the least direct gap 3.66 eV, as in HSE06. That is also its band gap.", "The transition across r²SCAN+rVV10's least direct gap, at the zone-boundary point k = (0, 0, 0.5), is weak: its Kane energy 2|p|²/m is 0.24 eV, as a mean over polarisations. The first transition at that point whose mean Kane energy is 1 eV or more lies 0.28 eV higher.", "Some polarisation reaches 1 per μm at 3.66 eV, and at 3.90 eV all of them do, a spread of 0.24 eV. The first polarisation lies at 42° from b and the last at 42° from a, 83° apart.", "Up to 11 eV, the mean ε₂, smoothed by 0.1 eV, has peaks of 4.9 at 4.2 eV, 4.1 at 5.1 eV, 4.0 at 6.2 eV and 2.6 at 8.1 eV."]}, "run_times": {"this_property": ["HSE06 single point with band energies (60 atoms, 18 k-points, bands at 6 k-points): 38 s on 32 vCPUs (Intel Xeon).", "r²SCAN+rVV10 single point with independent-particle optics (60 atoms, 32 k-points, 16-point k-mesh for the optics, 249 bands, k·p interpolation between the k-points): 71 s on 16 vCPUs (Intel Xeon).", "r²SCAN+rVV10 single point with independent-particle optics (60 atoms, 32 k-points, 1 k-point for the optics, 85 empty bands): 70 s on 16 vCPUs (Intel Xeon).", "Together these used 58 vCPU-minutes."]}}